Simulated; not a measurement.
{"material": "amorphous Zr₀.₉Ga₀.₁O₁.₉₅ on Si", "family": "amorphous insulators on silicon, germanium and other cubic channels", "design": {"channel": "Si", "host": "Zr", "guest": "Ga", "share": 0.1, "nitrogen": 0}, "what": "one periodic stack of amorphous Zr₀.₉Ga₀.₁O₁.₉₅ and Si(001), with two interfaces", "formula": "Ga4Zr34O90Si88", "method": "A stack is periodic, with two abrupt interfaces on Si(001), and has no native oxide, interlayer, hydrogen or fixed charge. The insulator has just enough extra anions to take the electrons of the faces' cut bonds. The insulator was melted and quenched between the faces by the learned potential PET-MAD, with every mass set to 25 u, under restraints that keep the channel whole, its back bonds free of anions, the anions apart and the film unpolarised. Then r²SCAN relaxed it for up to about eight steps at one k-point, with the channel's inner planes held, and lined up the two sides by the potentials at their atoms. The insulator's edges are medians over 6 cells of the glass alone, which PET-MAD quenched and r²SCAN relaxed. They are from PBE0 with 1/ε∞ of exact exchange, in one snapshot of PET-MAD's zero-point and 300 K vibrations. The channel's edges are HSE06's at r²SCAN's lattice, with the valence edge raised as spin–orbit coupling raises r²SCAN's. The code is our DFT code, but for the channel's lattice and spin–orbit shift and the glass's ε∞, which are VASP's.", "check_against_measurements": {"summary": "This method failed its check, against internal photoemission from one group on 12 channels and photoemission from seven groups on silicon. Between channels, a change in the insulator's conduction edge over the channel's valence edge was 0.68 eV off (root mean square), where 0.5 was allowed and predicting no change gives 0.70. A change of insulator was 0.69 eV off for electrons, against 0.64, and 0.87 for holes, against 0.92. Without silica, both were about twice as far off as predicting no change. Against internal photoemission, the conduction edges of insulators other than silica lay 0.5 eV too low on silicon, on average, and 0.5 eV too high on germanium. Barriers for holes were 0.7 eV too high on average, and Al₂O₃'s and HfO₂'s on silicon 0.9 to 2.3 eV too high. Nine of the alloy channels weren't compared, SiGe among them. The channel's gap, which the barrier for electrons subtracts, is unchecked, as are the density, the permittivity and the bonds.", "properties": {}}, "caveats": ["The potential feels no long-range field, and it sets where the ions near the interface end up, and so the interface's dipole. Melting eight pairs again in r²SCAN moved their mean barriers by up to 0.7 eV, and the standard errors leave that out.", "A stack has a gap if r²SCAN gives it over 0.3 eV at its one k-point. The others are averaged in, and the mean is unsound if they are the majority.", "By our own rule, a cell is partly crystallised if its cations' strongest Bragg peak is over half a perfect crystal's. Glassy ones have 0.15 to 0.4 of it, and some lie between.", "The hybrid's gaps of these glasses can miss those of real films by about 2 eV either way. Silica's is 9.9 eV against a measured 8.9 (Afanas'ev and Stesmans, 2000)."], "why_null": "On silicon, melts by this potential put the conduction edges of Al₂O₃, AlN and ZrO₂ 0.9 to 1.7 eV below those from internal photoemission, so such melts' barriers are left null where the cations are mostly Al or mostly Zr.", "against_photoemission": "This very pair wasn't compared. In the check's ZrO₂ on Si, the insulator's conduction edge over the channel's valence edge is 0.57 eV below the median of 3 series of measurements (whose values span 1.0 eV), and the barrier for holes is 0.30 eV above the median of 3 series of measurements (whose values span 0.6 eV). This design may miss by another amount.", "this_stack": {"electron_barrier_ev": null, "hole_barrier_ev": null, "r2scan_gap_at_one_k_point_ev": 1.145}, "mean_of_all_stacks": {"electron_barrier_ev": null, "hole_barrier_ev": null, "percent_with_a_gap": 100.0}, "partly_crystallised": false, "strongest_bragg_peak_of_the_cations": 0.234, "mean_atom_of_the_channel_faces": {"bonds_to_insulator_anions": 2.0, "bonds_to_insulator_cations": 0.0, "bonds_along_the_face": 0.0, "share_with_under_four_bonds": 0.0}, "largest_force_left_ev_angstrom": 0.061, "quench_ps": 13.8, "structure_from_learned_potential": {"lattice_angstrom": [[10.88, 0.0, 0.0], [0.0, 10.88, 0.0], [0.0, 0.0, 30.331]], "sites_fractional": [["Si", 0.0303, 0.0204, 0.4502], ["Si", 0.2395, 0.2197, 0.445], ["Si", 0.9806, 0.4769, 0.4437], ["Si", 0.2712, 0.7828, 0.4544], ["Si", 0.4886, 0.9822, 0.4516], ["Si", 0.7703, 0.2777, 0.4519], ["Si", 0.5265, 0.528, 0.4494], ["Si", 0.7358, 0.7316, 0.4511], ["Si", 0.1289, 0.3686, 0.4031], ["Si", 0.3822, 0.1165, 0.402], ["Si", 0.1303, 0.8773, 0.4045], ["Si", 0.3733, 0.631, 0.4083], ["Si", 0.6273, 0.3787, 0.405], ["Si", 0.8761, 0.1262, 0.4083], ["Si", 0.6286, 0.8743, 0.4061], ["Si", 0.8743, 0.6261, 0.4033], ["Si", 0.9984, 0.2471, 0.3593], ["Si", 0.252, 0.9985, 0.3576], ["Si", 0.0022, 0.7518, 0.36], ["Si", 0.2522, 0.5026, 0.3608], ["Si", 0.5024, 0.2518, 0.3598], ["Si", 0.7521, 0.0017, 0.3612], ["Si", 0.4998, 0.7513, 0.3604], ["Si", 0.7499, 0.5012, 0.3583], ["Si", 0.125, 0.125, 0.3139], ["Si", 0.375, 0.375, 0.3139], ["Si", 0.125, 0.625, 0.3139], ["Si", 0.375, 0.875, 0.3139], ["Si", 0.625, 0.125, 0.3139], ["Si", 0.875, 0.375, 0.3139], ["Si", 0.625, 0.625, 0.3139], ["Si", 0.875, 0.875, 0.3139], ["Si", 0.0, 0.0, 0.269], ["Si", 0.25, 0.25, 0.269], ["Si", 0.0, 0.5, 0.269], ["Si", 0.25, 0.75, 0.269], ["Si", 0.5, 0.0, 0.269], ["Si", 0.75, 0.25, 0.269], ["Si", 0.5, 0.5, 0.269], ["Si", 0.75, 0.75, 0.269], ["Si", 0.125, 0.375, 0.2242], ["Si", 0.375, 0.125, 0.2242], ["Si", 0.125, 0.875, 0.2242], ["Si", 0.375, 0.625, 0.2242], ["Si", 0.625, 0.375, 0.2242], ["Si", 0.875, 0.125, 0.2242], ["Si", 0.625, 0.875, 0.2242], ["Si", 0.875, 0.625, 0.2242], ["Si", 0.0, 0.25, 0.1793], ["Si", 0.25, 0.0, 0.1793], ["Si", 0.0, 0.75, 0.1793], ["Si", 0.25, 0.5, 0.1793], ["Si", 0.5, 0.25, 0.1793], ["Si", 0.75, 0.0, 0.1793], ["Si", 0.5, 0.75, 0.1793], ["Si", 0.75, 0.5, 0.1793], ["Si", 0.125, 0.125, 0.1345], ["Si", 0.375, 0.375, 0.1345], ["Si", 0.125, 0.625, 0.1345], ["Si", 0.375, 0.875, 0.1345], ["Si", 0.625, 0.125, 0.1345], ["Si", 0.875, 0.375, 0.1345], ["Si", 0.625, 0.625, 0.1345], ["Si", 0.875, 0.875, 0.1345], ["Si", 0.0005, 0.9986, 0.0881], ["Si", 0.2525, 0.25, 0.0883], ["Si", 0.002, 0.4978, 0.0897], ["Si", 0.2405, 0.7573, 0.0878], ["Si", 0.4995, 0.0013, 0.0887], ["Si", 0.7423, 0.2582, 0.0928], ["Si", 0.4969, 0.5026, 0.0877], ["Si", 0.7501, 0.7479, 0.0896], ["Si", 0.1282, 0.3744, 0.0438], ["Si", 0.3809, 0.1329, 0.0414], ["Si", 0.116, 0.8798, 0.0361], ["Si", 0.3658, 0.6292, 0.045], ["Si", 0.6297, 0.3797, 0.0433], ["Si", 0.8651, 0.1308, 0.052], ["Si", 0.6231, 0.8682, 0.0451], ["Si", 0.8744, 0.6217, 0.0452], ["Si", 0.9786, 0.2592, 0.0066], ["Si", 0.2779, 0.9878, 0.996], ["Si", 0.0017, 0.7205, 0.9943], ["Si", 0.2245, 0.5243, 0.9976], ["Si", 0.5373, 0.2377, 0.9955], ["Si", 0.7294, 0.0224, 0.007], ["Si", 0.4796, 0.7616, 0.9993], ["Si", 0.7805, 0.4756, 0.9979], ["Zr", 0.009, 0.5436, 0.7128], ["O", 0.2069, 0.3956, 0.5479], ["O", 0.3982, 0.0901, 0.8643], ["O", 0.1914, 0.3844, 0.6353], ["O", 0.3544, 0.6786, 0.6775], ["O", 0.6137, 0.1061, 0.9867], ["O", 0.0758, 0.7096, 0.7429], ["O", 0.5414, 0.3016, 0.947], ["O", 0.731, 0.0211, 0.7996], ["O", 0.2613, 0.4795, 0.9484], ["O", 0.4024, 0.8367, 0.8842], ["O", 0.1328, 0.1256, 0.4636], ["Zr", 0.5205, 0.3537, 0.737], ["O", 0.9421, 0.8413, 0.7958], ["O", 0.3623, 0.9335, 0.5682], ["Zr", 0.8309, 0.4356, 0.7999], ["Zr", 0.2222, 0.8275, 0.5663], ["Ga", 0.1095, 0.3131, 0.5882], ["O", 0.3978, 0.4316, 0.7801], ["Zr", 0.5326, 0.6933, 0.9], ["O", 0.791, 0.0295, 0.5513], ["O", 0.6116, 0.5334, 0.8691], ["O", 0.2278, 0.021, 0.8067], ["O", 0.2552, 0.1302, 0.6255], ["O", 0.8289, 0.2127, 0.6824], ["Ga", 0.4007, 0.0467, 0.7342], ["O", 0.7198, 0.7485, 0.8877], ["Zr", 0.5374, 0.7919, 0.7381], ["O", 0.5592, 0.6068, 0.7392], ["O", 0.0169, 0.4869, 0.7829], ["O", 0.7895, 0.784, 0.4974], ["O", 0.174, 0.7967, 0.8368], ["Zr", 0.5154, 0.5561, 0.811], ["Zr", 0.1016, 0.0397, 0.6417], ["O", 0.5784, 0.8596, 0.9446], ["O", 0.7671, 0.9661, 0.6964], ["Zr", 0.1176, 0.0894, 0.7558], ["O", 0.0569, 0.9192, 0.5888], ["O", 0.5918, 0.993, 0.6107], ["O", 0.636, 0.4145, 0.6815], ["Zr", 0.2237, 0.7889, 0.7022], ["O", 0.8859, 0.3696, 0.9899], ["O", 0.3813, 0.8821, 0.4645], ["O", 0.6153, 0.9998, 0.88], ["Zr", 0.333, 0.8592, 0.8193], ["O", 0.0718, 0.1209, 0.8789], ["O", 0.9248, 0.7214, 0.9483], ["Zr", 0.4124, 0.0053, 0.6282], ["O", 0.0088, 0.1906, 0.6096], ["O", 0.2839, 0.0483, 0.9463], ["O", 0.4728, 0.9756, 0.7829], ["Zr", 0.0514, 0.6783, 0.814], ["O", 0.7233, 0.7996, 0.7604], ["Ga", 0.692, 0.8954, 0.6465], ["O", 0.8179, 0.8359, 0.6094], ["O", 0.3227, 0.2618, 0.4864], ["Zr", 0.2031, 0.4115, 0.7835], ["O", 0.2135, 0.7575, 0.5038], ["Zr", 0.0848, 0.5527, 0.5473], ["Zr", 0.8627, 0.3144, 0.6319], ["Zr", 0.2235, 0.1639, 0.8524], ["O", 0.8603, 0.9437, 0.8794], ["O", 0.9474, 0.0348, 0.7483], ["O", 0.3805, 0.8746, 0.9838], ["O", 0.4757, 0.4771, 0.4964], ["Zr", 0.2732, 0.2639, 0.6776], ["O", 0.1657, 0.4299, 0.7186], ["Zr", 0.8841, 0.881, 0.5414], ["O", 0.2381, 0.6431, 0.5839], ["O", 0.2122, 0.5692, 0.8151], ["O", 0.6427, 0.4329, 0.7832], ["O", 0.4995, 0.6522, 0.9621], ["Zr", 0.3887, 0.3629, 0.5344], ["O", 0.136, 0.2373, 0.7948], ["Zr", 0.7812, 0.1351, 0.7398], ["O", 0.2474, 0.8867, 0.6398], ["Zr", 0.7804, 0.8443, 0.826], ["O", 0.5479, 0.0359, 0.4969], ["O", 0.2421, 0.3531, 0.8573], ["O", 0.0513, 0.5882, 0.881], ["O", 0.0458, 0.5433, 0.4856], ["O", 0.7098, 0.2378, 0.4986], ["O", 0.875, 0.7053, 0.6846], ["Zr", 0.6706, 0.3536, 0.8992], ["O", 0.8118, 0.9833, 0.9633], ["Ga", 0.7273, 0.9037, 0.9178], ["O", 0.112, 0.1709, 0.6944], ["O", 0.8833, 0.4735, 0.6663], ["Zr", 0.9768, 0.7608, 0.6314], ["O", 0.1185, 0.6281, 0.9877], ["O", 0.8786, 0.379, 0.4629], ["O", 0.5981, 0.1894, 0.7528], ["Zr", 0.2292, 0.519, 0.8845], ["O", 0.8309, 0.5566, 0.7456], ["O", 0.2384, 0.9789, 0.7211], ["Zr", 0.714, 0.5853, 0.6969], ["O", 0.0313, 0.8901, 0.6788], ["O", 0.4549, 0.1871, 0.6575], ["Zr", 0.5772, 0.0999, 0.8253], ["Zr", 0.5376, 0.3312, 0.6281], ["O", 0.3434, 0.7787, 0.7569], ["O", 0.7462, 0.5117, 0.9465], ["Zr", 0.8905, 0.8534, 0.7304], ["Zr", 0.2987, 0.545, 0.6395], ["O", 0.9818, 0.4277, 0.5803], ["O", 0.4698, 0.9407, 0.6924], ["O", 0.9941, 0.9532, 0.4959], ["O", 0.632, 0.628, 0.4633], ["O", 0.631, 0.7508, 0.6758], ["O", 0.1133, 0.6416, 0.6616], ["O", 0.4011, 0.4077, 0.6813], ["O", 0.5958, 0.2679, 0.8489], ["O", 0.8513, 0.2712, 0.7762], ["O", 0.8341, 0.4309, 0.8673], ["O", 0.792, 0.2177, 0.9098], ["Zr", 0.4482, 0.9831, 0.9188], ["Zr", 0.6401, 0.1247, 0.5435], ["O", 0.9951, 0.7056, 0.5666], ["O", 0.431, 0.4593, 0.5974], ["O", 0.4885, 0.2342, 0.5673], ["O", 0.3924, 0.5934, 0.8693], ["O", 0.8624, 0.6531, 0.832], ["Zr", 0.864, 0.6037, 0.8975], ["Zr", 0.9216, 0.0994, 0.9149], ["O", 0.5268, 0.7426, 0.8137], ["O", 0.0162, 0.1685, 0.9668], ["O", 0.7052, 0.2856, 0.6006], ["O", 0.3505, 0.2108, 0.7389]]}, "structure_after_r2scan": {"lattice_angstrom": [[10.88, 0.0, 0.0], [0.0, 10.88, 0.0], [0.0, 0.0, 30.331]], "sites_fractional": [["Si", 0.0291, 0.0213, 0.4492], ["Si", 0.2379, 0.2194, 0.4442], ["Si", 0.9803, 0.4764, 0.4426], ["Si", 0.2707, 0.7832, 0.4532], ["Si", 0.487, 0.9813, 0.4498], ["Si", 0.7712, 0.279, 0.4502], ["Si", 0.526, 0.5288, 0.4481], ["Si", 0.7347, 0.7305, 0.4498], ["Si", 0.1293, 0.3694, 0.403], ["Si", 0.3813, 0.1175, 0.4017], ["Si", 0.1288, 0.877, 0.4045], ["Si", 0.3724, 0.6311, 0.408], ["Si", 0.6264, 0.3791, 0.4047], ["Si", 0.8751, 0.1261, 0.408], ["Si", 0.6284, 0.874, 0.4056], ["Si", 0.8742, 0.626, 0.4031], ["Si", 0.9986, 0.2472, 0.3591], ["Si", 0.2515, 0.9982, 0.3574], ["Si", 0.0018, 0.7513, 0.3595], ["Si", 0.2522, 0.5026, 0.3604], ["Si", 0.5023, 0.2517, 0.3593], ["Si", 0.7517, 0.0015, 0.3607], ["Si", 0.4994, 0.7512, 0.36], ["Si", 0.7498, 0.5012, 0.3579], ["Si", 0.125, 0.125, 0.3139], ["Si", 0.375, 0.375, 0.3139], ["Si", 0.125, 0.625, 0.3139], ["Si", 0.375, 0.875, 0.3139], ["Si", 0.625, 0.125, 0.3139], ["Si", 0.875, 0.375, 0.3139], ["Si", 0.625, 0.625, 0.3139], ["Si", 0.875, 0.875, 0.3139], ["Si", 0.0, 0.0, 0.269], ["Si", 0.25, 0.25, 0.269], ["Si", 0.0, 0.5, 0.269], ["Si", 0.25, 0.75, 0.269], ["Si", 0.5, 0.0, 0.269], ["Si", 0.75, 0.25, 0.269], ["Si", 0.5, 0.5, 0.269], ["Si", 0.75, 0.75, 0.269], ["Si", 0.125, 0.375, 0.2242], ["Si", 0.375, 0.125, 0.2242], ["Si", 0.125, 0.875, 0.2242], ["Si", 0.375, 0.625, 0.2242], ["Si", 0.625, 0.375, 0.2242], ["Si", 0.875, 0.125, 0.2242], ["Si", 0.625, 0.875, 0.2242], ["Si", 0.875, 0.625, 0.2242], ["Si", 0.0, 0.25, 0.1793], ["Si", 0.25, 0.0, 0.1793], ["Si", 0.0, 0.75, 0.1793], ["Si", 0.25, 0.5, 0.1793], ["Si", 0.5, 0.25, 0.1793], ["Si", 0.75, 0.0, 0.1793], ["Si", 0.5, 0.75, 0.1793], ["Si", 0.75, 0.5, 0.1793], ["Si", 0.125, 0.125, 0.1345], ["Si", 0.375, 0.375, 0.1345], ["Si", 0.125, 0.625, 0.1345], ["Si", 0.375, 0.875, 0.1345], ["Si", 0.625, 0.125, 0.1345], ["Si", 0.875, 0.375, 0.1345], ["Si", 0.625, 0.625, 0.1345], ["Si", 0.875, 0.875, 0.1345], ["Si", 0.0011, 0.9979, 0.0882], ["Si", 0.2536, 0.2489, 0.0882], ["Si", 0.0022, 0.4973, 0.0896], ["Si", 0.2407, 0.7561, 0.0878], ["Si", 0.5008, 0.0007, 0.0884], ["Si", 0.7434, 0.2572, 0.0925], ["Si", 0.4975, 0.5018, 0.0879], ["Si", 0.7511, 0.7471, 0.0896], ["Si", 0.1283, 0.373, 0.0437], ["Si", 0.3816, 0.1314, 0.0406], ["Si", 0.1162, 0.8785, 0.0354], ["Si", 0.365, 0.6267, 0.0453], ["Si", 0.6293, 0.3789, 0.0428], ["Si", 0.8668, 0.13, 0.0516], ["Si", 0.6256, 0.8674, 0.0445], ["Si", 0.8745, 0.6208, 0.0448], ["Si", 0.9788, 0.2591, 0.0065], ["Si", 0.2792, 0.9854, 0.9961], ["Si", 0.0038, 0.7184, 0.9946], ["Si", 0.2242, 0.5224, 0.9982], ["Si", 0.5391, 0.2349, 0.9954], ["Si", 0.7318, 0.0218, 0.0067], ["Si", 0.4798, 0.7592, 0.0008], ["Si", 0.782, 0.4735, 0.9981], ["Zr", 0.011, 0.5414, 0.7128], ["O", 0.205, 0.3964, 0.5469], ["O", 0.3996, 0.0824, 0.8633], ["O", 0.1917, 0.3826, 0.6345], ["O", 0.354, 0.6777, 0.6766], ["O", 0.6167, 0.1045, 0.9855], ["O", 0.0787, 0.7066, 0.7426], ["O", 0.5438, 0.2984, 0.9463], ["O", 0.7331, 0.0207, 0.7996], ["O", 0.2644, 0.4767, 0.9489], ["O", 0.4058, 0.8322, 0.8844], ["O", 0.1311, 0.1264, 0.4631], ["Zr", 0.522, 0.3521, 0.736], ["O", 0.9463, 0.8403, 0.7946], ["O", 0.367, 0.9325, 0.5687], ["Zr", 0.8324, 0.4338, 0.7997], ["Zr", 0.2263, 0.8283, 0.5654], ["Ga", 0.1077, 0.3155, 0.5872], ["O", 0.3996, 0.429, 0.7791], ["Zr", 0.5353, 0.6902, 0.9013], ["O", 0.7876, 0.0273, 0.5506], ["O", 0.6156, 0.5335, 0.868], ["O", 0.2306, 0.0199, 0.8055], ["O", 0.2565, 0.1281, 0.6259], ["O", 0.8287, 0.209, 0.6814], ["Ga", 0.398, 0.0435, 0.7348], ["O", 0.7218, 0.7476, 0.8871], ["Zr", 0.5378, 0.7915, 0.7385], ["O", 0.5601, 0.6063, 0.7393], ["O", 0.0192, 0.4851, 0.7831], ["O", 0.7891, 0.785, 0.4961], ["O", 0.1781, 0.7956, 0.8364], ["Zr", 0.5157, 0.5538, 0.8112], ["Zr", 0.1028, 0.0377, 0.6412], ["O", 0.5816, 0.8573, 0.9436], ["O", 0.7672, 0.9633, 0.6967], ["Zr", 0.1167, 0.0885, 0.7558], ["O", 0.0599, 0.9158, 0.5883], ["O", 0.592, 0.9894, 0.6122], ["O", 0.6356, 0.4156, 0.6812], ["Zr", 0.2244, 0.7877, 0.7018], ["O", 0.8876, 0.3688, 0.9881], ["O", 0.3799, 0.8828, 0.4644], ["O", 0.6176, 0.0004, 0.8802], ["Zr", 0.3378, 0.8589, 0.82], ["O", 0.0724, 0.1173, 0.8771], ["O", 0.9277, 0.721, 0.9479], ["Zr", 0.4143, 0.0038, 0.6287], ["O", 0.0123, 0.1901, 0.6089], ["O", 0.286, 0.0442, 0.9458], ["O", 0.4763, 0.9744, 0.7825], ["Zr", 0.0561, 0.6764, 0.8142], ["O", 0.7245, 0.7989, 0.7608], ["Ga", 0.694, 0.893, 0.6465], ["O", 0.8197, 0.8347, 0.6098], ["O", 0.3209, 0.2596, 0.4863], ["Zr", 0.2054, 0.4099, 0.7838], ["O", 0.2136, 0.7571, 0.5033], ["Zr", 0.0834, 0.5546, 0.546], ["Zr", 0.8639, 0.313, 0.6315], ["Zr", 0.226, 0.161, 0.8526], ["O", 0.8624, 0.9436, 0.8784], ["O", 0.9473, 0.0324, 0.7471], ["O", 0.3828, 0.872, 0.9832], ["O", 0.4715, 0.4775, 0.4949], ["Zr", 0.273, 0.263, 0.6773], ["O", 0.1669, 0.4269, 0.7185], ["Zr", 0.884, 0.88, 0.54], ["O", 0.235, 0.6439, 0.5834], ["O", 0.2163, 0.5673, 0.8153], ["O", 0.6438, 0.431, 0.7824], ["O", 0.5007, 0.6514, 0.9627], ["Zr", 0.3876, 0.3626, 0.533], ["O", 0.1399, 0.2354, 0.7943], ["Zr", 0.7823, 0.1334, 0.7392], ["O", 0.2486, 0.8863, 0.6396], ["Zr", 0.7864, 0.844, 0.826], ["O", 0.547, 0.0362, 0.4952], ["O", 0.2439, 0.3505, 0.8569], ["O", 0.0547, 0.5856, 0.8806], ["O", 0.0456, 0.5447, 0.4846], ["O", 0.7091, 0.2388, 0.4971], ["O", 0.8773, 0.7019, 0.6844], ["Zr", 0.6731, 0.352, 0.8997], ["O", 0.8139, 0.9829, 0.9624], ["Ga", 0.7298, 0.9031, 0.9171], ["O", 0.1123, 0.1693, 0.6942], ["O", 0.8862, 0.4698, 0.6669], ["Zr", 0.9777, 0.7572, 0.6306], ["O", 0.12, 0.6262, 0.9858], ["O", 0.8793, 0.3792, 0.4629], ["O", 0.6005, 0.1893, 0.7521], ["Zr", 0.2323, 0.5155, 0.8853], ["O", 0.8332, 0.5557, 0.7458], ["O", 0.2366, 0.9782, 0.7203], ["Zr", 0.7148, 0.5842, 0.6976], ["O", 0.032, 0.8875, 0.678], ["O", 0.4568, 0.1878, 0.6565], ["Zr", 0.5799, 0.0992, 0.8256], ["Zr", 0.5369, 0.3319, 0.6268], ["O", 0.3437, 0.7812, 0.7563], ["O", 0.7478, 0.5104, 0.946], ["Zr", 0.8911, 0.8509, 0.7298], ["Zr", 0.2981, 0.5442, 0.6387], ["O", 0.9808, 0.4299, 0.5802], ["O", 0.4689, 0.939, 0.6928], ["O", 0.9937, 0.9544, 0.4955], ["O", 0.6308, 0.628, 0.4634], ["O", 0.6325, 0.7495, 0.6761], ["O", 0.1142, 0.6379, 0.6613], ["O", 0.4005, 0.4075, 0.6803], ["O", 0.597, 0.2674, 0.8488], ["O", 0.8536, 0.2702, 0.7752], ["O", 0.836, 0.4312, 0.8665], ["O", 0.7948, 0.2166, 0.9086], ["Zr", 0.4509, 0.9791, 0.9197], ["Zr", 0.6395, 0.1254, 0.5408], ["O", 0.9878, 0.7035, 0.5657], ["O", 0.4297, 0.46, 0.5963], ["O", 0.4901, 0.2356, 0.5663], ["O", 0.3959, 0.5889, 0.87], ["O", 0.8682, 0.6556, 0.8327], ["Zr", 0.8676, 0.6034, 0.8981], ["Zr", 0.9251, 0.0991, 0.9151], ["O", 0.5221, 0.7409, 0.8125], ["O", 0.019, 0.1712, 0.9657], ["O", 0.7062, 0.2907, 0.6005], ["O", 0.3533, 0.2087, 0.7376]]}, "definitions": "The barrier for holes is the channel's valence edge less the insulator's, and that for electrons is the insulator's conduction edge less the channel's. By our own rule, the glass's valence edge passes over one filled level for every 20 anions, which in oxides usually puts it 0.2 to 0.7 eV under the highest, and with nitrogen can put it further. Its conduction edge passes over up to as many empty levels that are spread over fewer than ten atoms.", "run_times": ["r²SCAN and HSE06 on the channel's crystal in our DFT code (8 atoms): 26 s on 16 vCPUs (Intel Xeon).", "melt, quench and vibrations of the glass with PET-MAD, 6 runs (103 atoms): 2,707 to 3,228 s each on 4 vCPUs (AMD EPYC).", "r²SCAN relaxation of the glass in our DFT code, 6 runs (103 atoms): 132 to 308 s each on 16 vCPUs (AMD EPYC).", "levels of the glass in our DFT code, once with HSE06 and twice with dielectric-dependent PBE0, 6 runs (103 atoms): 269 to 403 s each on 16 vCPUs (AMD EPYC, Intel Xeon).", "melt and quench of the insulator on the channel with PET-MAD, 10 runs (216 atoms): 821 to 1,651 s each on 16 vCPUs (AMD EPYC).", "r²SCAN relaxation of the stack in our DFT code, 10 runs (216 atoms): 132 to 381 s each on 16 vCPUs (AMD EPYC, Intel Xeon)."]}